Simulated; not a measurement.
{"material": "amorphous Si₆₁H₂₅C₁₄ at 2.013 g/cm³", "family": "covalent amorphous films", "design": {"base": "Si", "second": "C", "second_percent": 14, "third": "H", "third_percent": 25, "fourth": null, "fourth_percent": 0, "packing": 89}, "nominal_atomic_percent": {"C": 14.0, "H": 25.0, "Si": 61.0}, "method": "One cell of this glass, which learned potentials quenched from the melt and DFT then relaxed. One cell's values scatter about the glass's. Springs hindered gas molecules from forming while it was hot, and where there is Si they also hinder any O from bonding to C or H. The density is an input. So fast a quench leaves far more dangling bonds than a real film has, and the composition may really crystallise or unmix. VASP then calculated the cells in r²SCAN+rVV10 at one k-point, without spin. A cell counts as relaxed if no force is over 0.15 eV/Å. A learned potential proposes how the ions follow a strain or a field, and directions in which it slides are pinned. That can leave one cell's modulus a fifth too high. The moduli are Voigt's averages, an upper bound. Neighbours are counted within 0.4 Å of the sum of their covalent radii but not across four-membered rings, and their means are over the atoms other than hydrogen. The mean bond length averages each kind of bond's median, and leaves out bonds to hydrogen. The formation energy is from the elements' crystals and molecules, whose runs had their own cutoff and k-meshes, with no correction. The electrons' responses are plain r²SCAN's. The spectrum is of independent electrons on a finer mesh, with the empty bands raised by HSE06's shift. The index is at 633 nm, from ε∞ in a finite field, with that spectrum's dispersion. A defect's absorption can pull a cell's index below √ε∞.", "check_against_measurements": {"summary": "Against measurements on deposited films, at their measured densities, this method's mean error, and its root-mean-square error in a change, were: Young's modulus 15% high and 31% (9 cases, and 4 with no value); index 31% high and 76% (10 cases, and 7 with no value); dielectric constant κ 4% low and 23% (13 cases, and 1 with no value). Over amorphous materials of all sorts, they were 1% high and 2% for 50 bond lengths, and 1% high and 13% for 53 coordination numbers. The index did no better than predicting no change. No formation energy or thermal conductivity was compared.", "properties": {"Young's modulus": {"bar": "missed, with an error in a change of 31%, against a bar of 22% and 143% for predicting no change", "least_change_taken_as_resolved": "37%"}, "dielectric constant κ": {"bar": "missed, with an error in a change of 23%, against a bar of 15% and 40% for predicting no change", "least_change_taken_as_resolved": "27%"}, "mean bond length": {"bar": "missed, with an error in a change of 2.7% among films, against a bar of 2% and 22% for predicting no change", "least_change_taken_as_resolved": "4%"}, "mean coordination number": {"bar": "missed, with an error in a change of 13% (15% among films), against a bar of 10% and 69% for predicting no change", "least_change_taken_as_resolved": "17%"}}, "failed": {"refractive index": "an error in a change of 76%, against a bar of 3.5% and 18% for predicting no change"}}, "caution": "Some of these results are doubtful; see the notes after them.", "atoms_in_the_cell": {"C": 16, "H": 30, "Si": 73}, "density_g_per_cm3": 2.013, "youngs_modulus_gpa": 83.022, "mean_coordination": 3.933, "mean_bond_length_angstrom": 2.246, "formation_energy_ev_per_atom": 0.233, "pressure_gpa": -1.38, "bulk_modulus_gpa": 49.005, "shear_modulus_gpa": 34.091, "hse06_gap_between_levels_at_gamma_ev": 0.446, "failures": ["It gave no response to a field. Its gap in r²SCAN is under 0.25 eV, which is too narrow for a finite field."], "structure_from_the_learned_potential": {"cubic_cell_side_angstrom": 12.33, "positions_angstrom": {"C": [[2.732, 7.622, 6.426], [7.541, 6.737, 11.345], [9.994, 8.925, 3.604], [2.676, 3.964, 10.69], [2.487, 7.412, 3.189], [4.083, 9.681, 4.387], [3.043, 8.489, 7.686], [2.43, 5.38, 1.107], [11.819, 6.723, 6.394], [9.368, 7.743, 2.863], [0.053, 8.119, 1.656], [4.96, 9.173, 3.233], [10.957, 7.584, 7.027], [6.216, 7.201, 10.743], [12.161, 6.601, 1.947], [1.446, 6.415, 8.829]], "H": [[4.072, 6.02, 9.403], [3.435, 5.087, 1.438], [3.824, 7.944, 8.234], [4.418, 9.026, 2.296], [8.986, 9.329, 0.038], [3.514, 7.08, 2.99], [9.357, 9.817, 3.58], [9.149, 2.799, 4.384], [9.118, 8.002, 1.83], [7.545, 6.82, 0.103], [4.91, 5.064, 5.687], [4.186, 7.242, 0.193], [5.286, 9.127, 0.308], [7.112, 5.528, 2.011], [8.434, 7.423, 3.34], [6.256, 7.145, 9.653], [5.427, 8.218, 3.495], [7.724, 5.687, 11.1], [5.773, 9.859, 2.996], [0.465, 6.135, 9.214], [5.429, 6.521, 11.05], [9.892, 5.083, 2.461], [7.604, 10.47, 1.838], [8.383, 7.312, 10.958], [10.13, 8.672, 4.658], [5.444, 3.381, 10.522], [4.895, 4.907, 12.098], [3.588, 6.947, 6.289], [11.337, 10.569, 1.997], [11.147, 5.541, 9.632]], "Si": [[10.621, 12.184, 6.681], [2.355, 10.911, 1.491], [2.636, 11.036, 11.344], [5.782, 3.824, 8.761], [8.414, 2.195, 10.989], [7.725, 0.356, 8.135], [10.08, 9.813, 9.381], [2.785, 6.894, 12.211], [3.953, 4.031, 5.163], [4.426, 1.985, 8.437], [1.546, 8.291, 8.886], [10.579, 6.317, 2.948], [0.722, 3.153, 7.888], [2.583, 8.487, 4.752], [2.361, 2.49, 9.474], [11.071, 5.588, 5.088], [8.396, 11.648, 6.108], [7.617, 9.418, 6.391], [5.51, 0.136, 0.832], [3.747, 10.243, 7.655], [8.044, 9.0, 8.635], [11.949, 8.231, 12.133], [11.315, 2.069, 6.626], [9.023, 7.426, 6.983], [6.15, 1.907, 4.709], [5.29, 10.322, 5.739], [2.458, 0.658, 5.45], [1.803, 4.341, 6.07], [10.753, 2.69, 10.894], [1.657, 2.106, 1.04], [0.463, 4.272, 4.172], [11.89, 5.782, 0.199], [7.076, 4.093, 2.437], [4.973, 3.167, 3.054], [4.313, 3.635, 11.599], [1.326, 6.412, 6.912], [4.325, 1.972, 6.123], [8.949, 5.193, 6.025], [1.896, 8.514, 1.707], [2.745, 5.725, 9.997], [0.067, 10.698, 6.603], [1.671, 8.874, 11.146], [0.499, 0.031, 1.285], [5.744, 8.95, 11.247], [10.701, 3.817, 0.63], [4.094, 2.097, 1.126], [12.165, 2.893, 2.328], [9.903, 12.058, 8.886], [1.484, 0.304, 9.86], [6.934, 0.35, 11.326], [1.929, 11.817, 7.527], [5.713, 0.156, 9.356], [7.809, 2.65, 8.704], [7.895, 3.603, 4.585], [7.191, 10.443, 10.384], [10.84, 11.952, 0.06], [9.34, 0.753, 1.689], [11.242, 4.139, 9.119], [11.483, 0.583, 10.379], [9.638, 3.595, 7.553], [1.444, 5.909, 2.642], [0.348, 1.78, 4.736], [8.54, 2.929, 0.933], [11.406, 0.772, 3.014], [0.849, 10.006, 4.518], [11.655, 9.4, 2.853], [6.739, 12.008, 4.528], [2.849, 11.139, 3.877], [4.494, 10.493, 9.896], [7.32, 11.885, 2.242], [11.76, 8.954, 8.027], [1.542, 4.205, 12.239], [10.252, 9.764, 11.706]]}}, "structure_relaxed_by_dft": {"cubic_cell_side_angstrom": 12.33, "positions_angstrom": {"C": [[2.714, 7.612, 6.42], [7.424, 6.739, 11.485], [9.976, 8.945, 3.553], [2.709, 4.009, 10.687], [2.496, 7.353, 3.232], [4.103, 9.662, 4.368], [3.02, 8.524, 7.647], [2.438, 5.258, 1.184], [11.771, 6.731, 6.406], [9.356, 7.765, 2.792], [0.079, 8.118, 1.663], [5.0, 9.134, 3.228], [10.906, 7.592, 7.052], [6.166, 7.175, 10.73], [12.161, 6.59, 1.957], [1.393, 6.46, 8.837]], "H": [[3.973, 6.216, 9.506], [3.424, 4.916, 1.53], [3.795, 8.001, 8.231], [4.463, 8.953, 2.291], [8.991, 9.314, 12.292], [3.52, 7.002, 3.027], [9.348, 9.848, 3.503], [9.164, 2.757, 4.424], [9.154, 8.023, 1.744], [7.319, 6.875, 0.235], [4.871, 5.097, 5.639], [4.197, 7.086, 0.196], [5.08, 9.079, 0.266], [7.124, 5.525, 2.032], [8.398, 7.458, 3.233], [6.333, 7.142, 9.647], [5.48, 8.189, 3.517], [7.624, 5.674, 11.305], [5.805, 9.835, 2.985], [0.388, 6.254, 9.214], [5.361, 6.469, 10.922], [9.87, 5.079, 2.482], [7.635, 10.441, 1.821], [8.309, 7.299, 11.163], [10.076, 8.696, 4.616], [5.46, 3.277, 10.56], [4.955, 4.918, 12.121], [3.561, 6.912, 6.305], [11.388, 10.593, 2.011], [11.152, 5.56, 9.701]], "Si": [[10.639, 12.199, 6.657], [2.352, 10.806, 1.425], [2.649, 11.107, 11.284], [5.795, 3.911, 8.827], [8.464, 2.179, 10.989], [7.765, 0.4, 8.119], [10.116, 9.859, 9.362], [2.74, 6.882, 0.001], [3.932, 4.034, 5.144], [4.485, 1.998, 8.455], [1.53, 8.355, 8.85], [10.56, 6.335, 2.924], [0.758, 3.187, 7.897], [2.598, 8.455, 4.748], [2.411, 2.545, 9.464], [11.016, 5.626, 5.077], [8.419, 11.709, 6.068], [7.609, 9.514, 6.458], [5.5, 0.041, 0.78], [3.722, 10.29, 7.6], [8.061, 9.058, 8.673], [12.045, 8.246, 12.113], [11.325, 2.085, 6.694], [8.958, 7.459, 7.022], [6.145, 1.903, 4.715], [5.299, 10.361, 5.698], [2.462, 0.672, 5.399], [1.773, 4.351, 6.049], [10.816, 2.688, 10.91], [1.723, 2.029, 0.955], [0.402, 4.28, 4.184], [11.95, 5.775, 0.209], [7.084, 4.092, 2.449], [4.982, 3.13, 3.03], [4.348, 3.667, 11.598], [1.285, 6.43, 6.919], [4.329, 1.983, 6.14], [8.922, 5.184, 6.054], [1.953, 8.393, 1.683], [2.663, 5.83, 10.084], [0.072, 10.712, 6.561], [1.742, 8.959, 11.039], [0.522, 12.294, 1.272], [5.575, 8.899, 11.215], [10.747, 3.794, 0.66], [4.165, 2.053, 1.077], [12.293, 2.819, 2.307], [9.941, 12.098, 8.87], [1.523, 0.374, 9.862], [6.959, 0.35, 11.307], [1.92, 11.86, 7.496], [5.769, 0.148, 9.32], [7.823, 2.693, 8.729], [7.91, 3.579, 4.592], [7.141, 10.381, 10.541], [10.863, 11.911, 0.05], [9.365, 0.723, 1.678], [11.278, 4.175, 9.147], [11.52, 0.586, 10.38], [9.66, 3.608, 7.586], [1.438, 5.858, 2.674], [0.272, 1.771, 4.747], [8.563, 2.917, 0.945], [11.435, 0.722, 2.997], [0.86, 9.996, 4.503], [11.662, 9.392, 2.842], [6.774, 12.025, 4.484], [2.854, 11.121, 3.82], [4.48, 10.519, 9.832], [7.337, 11.866, 2.195], [11.757, 8.979, 7.984], [1.562, 4.168, 12.239], [10.298, 9.717, 11.676]]}}, "notes_on_the_results": {"known_limit": "A later test found that the cells of amorphous Si₆₁H₂₅C₁₄ at 2.013 g/cm³ (a packing of 89) have partly unmixed. On average, Si is 85% of the atoms in a cell's richer half and 43% in the other, where a random mix would give about 68% and 54%. The means over the cells may therefore depend on their size, and needn't be a uniform film's. "}, "run_times": ["melt and quenches on learned NEPs in LAMMPS, and an anneal on PET-MAD-S 1.6, 6 runs (119 to 121 atoms): 3,754 to 5,553 s each on 4 vCPUs (AMD EPYC, Intel Xeon).", "r²SCAN+rVV10 relaxation in VASP, 6 runs (119 to 121 atoms): 433 to 1,039 s each on 16 vCPUs (AMD EPYC, Intel Xeon).", "a step, with no result, 4 runs: 51 to 136 s each on 16 vCPUs (AMD EPYC, Intel Xeon).", "r²SCAN+rVV10 elastic constants in VASP, 6 runs (119 to 121 atoms): 1,075 to 1,675 s each on 16 vCPUs (AMD EPYC, Intel Xeon).", "HSE06 levels in VASP, 4 runs (119 to 121 atoms): 124 to 1,038 s each on 16 vCPUs (AMD EPYC, Intel Xeon).", "r²SCAN optical spectrum in VASP, 4 runs (119 to 121 atoms): 524 to 1,004 s each on 16 vCPUs (AMD EPYC, Intel Xeon)."]}